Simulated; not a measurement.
{"formula": "WMoSeS3", "space_group": "P-6m2", "property": "infrared spectrum", "method": {"name": "r²SCAN+rVV10, from the harmonic vibrations at Γ and the Born charges, with the response to a field in r²SCAN", "program": "dft", "known_error": "In our tests of r²SCAN on 200 measured infrared and Raman lines of 41 crystals, half of the frequencies were within 1.6% and nine in ten within 7%, soft ones worst, but no intensity was compared with a measurement."}, "notes": ["By symmetry, the optical modes are 5A1′ + 5E″, seen in Raman spectra alone; 6A2″, seen in infrared spectra alone; and 6E′, seen in both Raman and infrared spectra.", "Only a few kinds of bond are examined in naming a mode's motion, so it may also stretch others.", "The lines are at their harmonic, transverse frequencies. Stability away from Γ wasn't calculated. Intensities are areas, averaged over directions and for a mole of the formula as it's written. A relative one has the largest as 100, and is null where symmetry forbids the line. Brackets give the direction of the field that is absorbed. Only the main shares of the kinetic energy are given.", "The values leave out spin–orbit coupling."], "caution": "Some of these results are doubtful; see the notes after them.", "structure": {"cell": {"a": 3.201, "c": 25.282}, "sites": [["W", "2g", 0, 0, 0.2455], ["Mo", "1c", "1/3", "2/3", 0], ["Mo", "1d", "1/3", "2/3", 0.5], ["Se", "2g", 0, 0, 0.433], ["S", "2g", 0, 0, 0.0612], ["S", "2h", "1/3", "2/3", 0.1841], ["S", "2h", "1/3", "2/3", 0.3069]], "relaxed_in": "r²SCAN+rVV10", "starting_structure": "a calculated one from the Alexandria database"}, "values": {"infrared_active_lines": 12, "strongest_line_cm-1": 295, "its_intensity_km_per_mol": 49.3, "total_intensity_km_per_mol": 82.6, "highest_polar_longitudinal_frequency_cm-1": 468, "lines": [{"frequency_cm-1": 18, "symmetry": "E″", "relative_intensity": null, "raman_active": true, "kinetic_energy": "W 74%, S 26%"}, {"frequency_cm-1": 19, "symmetry": "E′ (⊥ c)", "relative_intensity": 0, "raman_active": true, "kinetic_energy": "Mo 44%, Se 37%, S 15%"}, {"frequency_cm-1": 27, "symmetry": "E′ (⊥ c)", "relative_intensity": 0, "raman_active": true, "kinetic_energy": "Mo 33%, W 31%, S 29%"}, {"frequency_cm-1": 31, "symmetry": "A1′", "relative_intensity": null, "raman_active": true, "kinetic_energy": "W 75%, S 25%"}, {"frequency_cm-1": 33, "symmetry": "A2″ (∥ c)", "relative_intensity": 0, "raman_active": false, "kinetic_energy": "Mo 43%, Se 38%"}, {"frequency_cm-1": 47, "symmetry": "A2″ (∥ c)", "relative_intensity": 0, "raman_active": false, "kinetic_energy": "Mo 34%, W 30%, S 29%"}, {"frequency_cm-1": 172, "symmetry": "E″", "relative_intensity": null, "raman_active": true, "kinetic_energy": "Se 100%"}, {"frequency_cm-1": 248, "symmetry": "A1′", "relative_intensity": null, "raman_active": true, "kinetic_energy": "Se 100%"}, {"frequency_cm-1": 283, "symmetry": "E″", "relative_intensity": null, "raman_active": true, "kinetic_energy": "S 100%", "motion": "stretches Mo–S"}, {"frequency_cm-1": 294, "symmetry": "E′ (⊥ c)", "relative_intensity": 0, "raman_active": true, "kinetic_energy": "S 100%", "motion": "stretches W–S"}, {"frequency_cm-1": 294, "symmetry": "E″", "relative_intensity": null, "raman_active": true, "kinetic_energy": "S 100%", "motion": "stretches W–S"}, {"frequency_cm-1": 295, "symmetry": "E′ (⊥ c)", "relative_intensity": 100, "raman_active": true, "kinetic_energy": "Mo 62%, Se 38%"}, {"frequency_cm-1": 351, "symmetry": "E′ (⊥ c)", "relative_intensity": 13, "raman_active": true, "kinetic_energy": "S 74%, W 26%", "motion": "stretches W–S"}, {"frequency_cm-1": 351, "symmetry": "E″", "relative_intensity": null, "raman_active": true, "kinetic_energy": "S 74%, W 26%", "motion": "stretches W–S"}, {"frequency_cm-1": 363, "symmetry": "A2″ (∥ c)", "relative_intensity": 5, "raman_active": false, "kinetic_energy": "Mo 62%, Se 38%"}, {"frequency_cm-1": 379, "symmetry": "E′ (⊥ c)", "relative_intensity": 36, "raman_active": true, "kinetic_energy": "S 60%, Mo 40%", "motion": "stretches Mo–S"}, {"frequency_cm-1": 411, "symmetry": "A1′", "relative_intensity": null, "raman_active": true, "kinetic_energy": "S 100%", "motion": "stretches Mo–S"}, {"frequency_cm-1": 422, "symmetry": "A2″ (∥ c)", "relative_intensity": 0, "raman_active": false, "kinetic_energy": "S 100%", "motion": "stretches W–S"}, {"frequency_cm-1": 422, "symmetry": "A1′", "relative_intensity": null, "raman_active": true, "kinetic_energy": "S 100%", "motion": "stretches W–S"}, {"frequency_cm-1": 434, "symmetry": "A2″ (∥ c)", "relative_intensity": 7, "raman_active": false, "kinetic_energy": "S 75%, W 25%", "motion": "stretches W–S"}, {"frequency_cm-1": 435, "symmetry": "A1′", "relative_intensity": null, "raman_active": true, "kinetic_energy": "S 75%, W 25%", "motion": "stretches W–S"}, {"frequency_cm-1": 468, "symmetry": "A2″ (∥ c)", "relative_intensity": 6, "raman_active": false, "kinetic_energy": "S 61%, Mo 39%", "motion": "stretches Mo–S"}]}, "ground_state": {"method": "r²SCAN+rVV10", "program": "dft", "energy_above_hull_meV_per_atom": 10, "magnetic_order": "none"}, "notes_on_the_results": {"notes": ["The Born charges, as means over directions and each element's atoms, are −0.39 for W, −1.04 for Mo, 0.67 for Se and 0.25 for S. A line's dipole needn't follow from the mean Born charges, since their principal values run from −1.74 to −0.50 for Mo and from 0.26 to 0.87 for Se.", "The lowest vibration at Γ, at 18 cm⁻¹, is too near zero to tell whether the crystal would distort.", "The remaining notes are on the crystal's structure and ground state.", "The crystal's relaxation began in space group P3m1 with 12 atoms in the primitive cell, and ended within 0.03 Å of the higher symmetry of space group P-6m2.", "At its size, the gap in r²SCAN+rVV10 is typically 20 to 40% too narrow, by our tests, and can be under half the real one."]}, "run_times": {"this_property": ["r²SCAN+rVV10 finite-difference Γ-point phonons with their ground state (12 atoms, 200 k-points): 5.3 min on 16 vCPUs (Intel Xeon).", "r²SCAN DFPT permittivity and Born charges with their ground state (12 atoms, 200 k-points, further k-points of its own for the field's response): 70 s on 16 vCPUs (Intel Xeon).", "Together these used 1.7 vCPU-hours."]}}